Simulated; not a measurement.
{"formula": "Y5Sc4Pt4", "space_group": "I4/m", "property": "Bader charges", "method": {"name": "r²SCAN, with Bader's analysis of an all-electron density by linearised augmented plane waves (LAPW), on the structure that was relaxed by PAW", "program": "The DFT code, after a first analysis in the DFT code", "known_error": "LAPW is used since a first analysis by PAW showed a very flat density between the atoms. There a small change of the density can create, remove or multiply the electrons outside the atoms, and the DFT code warns that even a small error or strain can change an atom's charge by over 1 e. We give no figure for LAPW's own error, and these values are for one functional, one volume and one k-mesh, and for its default basis. A larger basis can still change or remove a faint maximum."}, "notes": ["Sites are numbered by element in the order of the structure's list, and are given only where an element's atoms differ by 0.05 e or more.", "A Bader charge is not an oxidation state: in a salt it's usually smaller, and in an alloy it also counts how the atoms share the space.", "Our own script averages the atoms' charges, and gives any maximum of the density on a bond between two like atoms of a non-metal or metalloid to those atoms.", "Electrons between the atoms, as in an electride, count as an atom's unless the density has a maximum there.", "The values leave out spin–orbit coupling."], "caution": "The crystal's structure or ground state is in some doubt; see the notes after the results.", "structure": {"cell": {"a": 11.509, "c": 4.567}, "sites": [["Y", "2a", 0, 0, 0], ["Y", "8h", 0.3095, 0.3719, 0], ["Sc", "8h", 0.1038, 0.5943, 0], ["Pt", "8h", 0.0789, 0.2576, 0]], "relaxed_in": "r²SCAN", "starting_structure": "a calculated one from the Alexandria database"}, "values": {"mean_charges_e": {"Y": 1.41, "Sc": 1.25, "Pt": -2.98}, "charges_of_unlike_sites_e": {"Y1": 0.85, "Y2": 1.55}, "mean_basin_volumes_Å3": {"Y": 18.6, "Sc": 13.8, "Pt": 38.3}, "electrons_outside_the_atoms_per_formula_unit": 0.15}, "ground_state": {"method": "r²SCAN", "program": "dft", "energy_above_hull_meV_per_atom": 53, "magnetic_order": "ferromagnetic"}, "notes_on_the_results": {"notes": ["The density has maxima away from the nuclei, whose 0.15 electrons per formula unit belong to no atom.", "Those maxima are faint: on the way to a nearby nucleus the density falls by at most 0.54%. The charges of a formula unit's atoms add up to the electrons outside the atoms, and so depend on them too.", "No other run in this record confirms LAPW's figures.", "The LAPW run was spin-polarised, and its cell of 13 atoms ended with an absolute magnetisation of 1.51 μB, for the first analysis's 1.50. Its warning lost_moment compares with the moments that it began with.", "The remaining notes are on the crystal's structure and ground state.", "DFT often gives a metal weak moments that the real one lacks, so this one's may not be real."]}, "run_times": {"this_property": ["r²SCAN single point with Bader charges (13 atoms, 324 k-points, spin-polarised): 39 s on 16 vCPUs (AMD EPYC).", "r²SCAN all-electron LAPW single point with Bader charges (13 atoms, 324 k-points, spin-polarised): 9.8 min on 4 vCPUs (Intel Xeon).", "Together these used 50 vCPU-minutes."]}}